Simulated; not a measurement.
{"formula": "Mg2HgF6", "space_group": "P-31m", "property": "orbital make-up of the electronic states", "method": {"name": "r²SCAN, with Löwdin's projections of the states", "program": "our DFT code", "known_error": "In our tests on 61 crystals, our DFT code and VASP agreed within 0.05 eV on a centre and 1 point on a share nine times in ten, but another choice of orbitals often changes a share by 10 to 60% of itself, and typically moves a centre by 0.1 eV, or by 0.3 for an early metal's d and 0.7 for a metal's p."}, "notes": ["Our DFT code projects the states on free atoms' orbitals, made orthogonal by Löwdin's method, and our own script averages over energy, so counts and shares are approximate.", "A shell's centre is the mean energy of the middle 80% of its filled states, over all its element's atoms, and its marks are the means around their 10% and 90% points. Its count includes its share of the bonds, so a formally empty shell has one too.", "What a shell has below the lowest energy that is counted, as in the 2s bands of N, O and F, is left out, so its count can be short.", "Energies are from the valence-band top, and states are counted down to −12 eV, or −17 for Hg 5d. A shell may have gaps between its marks, so its centre is a mean and needn't be a level. Weight in a distant band can pull a mark far out, and the centre too.", "The shares of the highest filled and the lowest empty state are means over any states that are degenerate with them. Those within 0.3 eV can differ, since a flatter band nearby can outweigh that state.", "These states are calculated without spin–orbit coupling, which would split Hg 5d.", "The remaining notes are on the crystal's structure and ground state.", "The gap of a halide in r²SCAN is typically 25 to 35% too narrow, by our tests.", "With spin–orbit coupling a gap in r²SCAN is usually too narrow, so it needn't be nearer the real one than the gap without."], "caution": "Some of these results are doubtful; see the notes after them.", "structure": {"cell": {"a": 5.236, "c": 4.81}, "sites": [["Mg", "2c", "1/3", "2/3", 0], ["Hg", "1b", 0, 0, 0.5], ["F", "6k", 0.3614, 0, 0.2197]], "relaxed_in": "r²SCAN", "starting_structure": "a calculated one from the Alexandria database"}, "values": {"filled_shells": {"Hg 5d": {"electrons_per_atom": 9.9, "centre_eV": -3.24, "lower_mark_eV": -4.6, "upper_mark_eV": -0.6}, "F 2p": {"electrons_per_atom": 5.8, "centre_eV": -2.21, "lower_mark_eV": -4.1, "upper_mark_eV": -0.9}}, "shares_within_0.3_eV_of_the_valence_band_top_percent": {"F 2p": 65, "Hg 5d": 34, "the rest": 1}, "shares_within_0.3_eV_of_the_conduction_band_bottom_percent": {"F 2p": 12, "the rest": 88}, "shares_of_the_highest_filled_state_percent": {"F 2p": 67, "Hg 5d": 32, "the rest": 1}, "shares_of_the_lowest_empty_state_percent": {"F 2p": 10, "the rest": 90}}, "ground_state": {"method": "r²SCAN", "program": "our DFT code", "energy_above_hull_meV_per_atom": 35, "magnetic_order": "none"}, "notes_on_the_results": {"notes": ["The rest of the states lies in shells that aren't named, such as most elements' outer s, or in no orbital, as between the atoms. At the conduction-band bottom it is so large that the named shells are a poor description. Most metals' empty p shells aren't projected on, so their neighbours' counts and shares take in part of that weight."]}, "run_times": {"this_property": ["Our DFT code, r²SCAN single point with density of states (9 atoms, 180 k-points, 12×12×12 k-mesh for the density of states): 10 s on 16 vCPUs (Intel Xeon)."]}}